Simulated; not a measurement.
{"property": "how strain changes a point defect's energies", "host": "C54 TiSi2", "formula": "TiSi2", "defect": "a vacancy of Ti", "symbol": "v_Ti", "method": "Plane-wave PAW DFT, in a supercell of 96 sites with 4×4×4 k-points, Methfessel–Paxton smearing of 0.2 eV and the defect's own symmetry, at 0 K and without vibrations, dispersion or spin–orbit coupling. It started on that site and was rattled and relaxed, and no other site was searched. PBEsol relaxed the atoms to 0.005 eV/Å without strain, and to 0.01 at each strain of the series. r²SCAN and RPBE each moved the atoms again, without strain. Each method has its own lattice and elastic constants, and its cutoff's middle is 390 eV in PBEsol, 450 eV in r²SCAN and 390 eV in RPBE. Each relaxed cell was searched for lower electronic states of that symmetry. A strained one starts from the unstrained structure and magnetic order, so another form may come lower under strain. Dipoles come from the stress less the perfect supercell's, averaged over the defect's own symmetry.", "known_error": "On about 4×4×4 k-points the main method (PBEsol, or RPBE in Fe, Co and Ni) missed 63 measured volumes of solutes and vacancies in elemental metals by just over 25% of their mean size on average, with every clear sign right, which narrowly fails a mark that was set beforehand. It was worst in iron and for both vacancies that were checked, whose contractions came out about twice the measured ones. No compound was checked. The series' departures from straight lines depend on the k-mesh, and are unsure.", "definitions": "Strain and stress are positive in tension. The conventional cell's a lies along x and its b in the plane of x and y, and tensors are listed as xx, yy, zz, yz, xz and xy. The elastic dipole is minus the formation energy's slope in the strain, with the atoms' chemical potentials fixed. The relaxation volume is that energy's slope in the pressure, where 1 Å³ is 6.24 meV/GPa. It's the crystal's change of volume at a fixed number of sites. An atom's listed neighbours are only its nearest, and may leave out bonds that are over about a tenth longer. So these volumes and the series leave out the new site that a vacancy's atom may take elsewhere, which its formation volume and enthalpy would include. Under biaxial strain the crystal is a film on the named plane with a free face, and under uniaxial stress a bar along the named direction with free sides, both by linear elasticity.", "notes": ["In this host the slopes under biaxial strain or uniaxial stress may depend on the k-mesh. In three of eight repeats on a finer k-mesh in non-cubic metals, a single defect's slope under biaxial strain or uniaxial stress moved by 12 to 17%, while its volume held."], "host_crystal": {"space_group": "Fddd", "a_b_c_Å": {"PBEsol": [4.761, 8.179, 8.499], "r²SCAN": [4.779, 8.228, 8.52], "RPBE": [4.836, 8.321, 8.611]}, "volume_per_atom_Å3": {"PBEsol": 13.79, "r²SCAN": 13.96, "RPBE": 14.44}, "bulk_modulus_GPa": {"PBEsol": 151, "r²SCAN": 147, "RPBE": 133}, "elastic_constants_in_PBEsol_GPa": {"C11": 336, "C12": 31, "C13": 87, "C22": 338, "C23": 27, "C33": 428, "C44": 76, "C55": 111, "C66": 124}}, "structure_in_PBEsol": {"point_group_within_0.04_Å": "222", "in_words": "A site of Ti, which in the perfect crystal has 10 neighbours at a mean 2.66 Å, is empty, with 4 Si at 2.41 Å and 6 Si at 2.73 to 2.75 Å from its middle.", "nearest_atoms_Å": ["Si -1.10 0.66 -2.05", "Si 1.10 0.66 2.05", "Si -1.10 -0.64 2.05", "Si 1.10 -0.64 -2.05", "Si -2.38 -1.34 -0.02", "Si -2.38 1.36 0.02", "Si 2.38 -1.34 0.02", "Si 2.38 1.36 -0.02", "Si 0.00 -2.74 0.00", "Si 0.00 2.76 0.00"]}, "elastic_dipole_eV": {"PBEsol": [-5.4, -2.3, -1.9, 0.0, 0.0, 0.0], "r²SCAN": [-5.5, -1.8, -1.7, 0.0, 0.0, 0.0], "RPBE": [-5.1, -2.0, -1.9, 0.0, 0.0, 0.0]}, "relaxation_volume_Å3": {"PBEsol": -3.5, "r²SCAN": -3.3, "RPBE": -3.7}, "slopes_of_the_formation_energy": {"meV_per_%_of_biaxial_strain": {"(0 0 1)": {"PBEsol": 71, "r²SCAN": 68, "RPBE": 66}}, "meV_per_%_of_strain_under_uniaxial_stress": {"[1 0 0]": {"PBEsol": 48, "r²SCAN": 51, "RPBE": 46}}}, "agreement_of_the_methods": "Each of the defect's volumes and slopes has 3 methods. Of the 3 that aren't close to zero, they agree on every sign, and their range is a median 9% of the largest size.", "series_in_PBEsol": {"hydrostatic_pressure": {"volume_change_%": [-1.5, 0.0, 1.5], "pressure_GPa": [2.35, 0.0, -2.19], "defect": {"change_in_formation_energy_meV": [-53, 0, 45], "mean_distance_from_an_empty_site_of_Ti_to_its_neighbours_Å": [2.591, 2.608, 2.626]}}, "biaxial_strain_on_(0 0 1)": {"strain_%": [-2.0, -1.0, 0.0, 1.0, 2.0], "stress_GPa": [-7.89, -3.73, 0.0, 3.33, 6.28], "volume_change_per_unit_strain": 1.73, "defect": {"change_in_formation_energy_meV": [-188, -83, 0, 60, 99], "mean_distance_from_an_empty_site_of_Ti_to_its_neighbours_Å": [2.569, 2.588, 2.608, 2.628, 2.649]}}, "uniaxial_stress_along_[1 0 0]": {"strain_%": [-1.0, 0.0, 1.0], "stress_GPa": [-3.27, 0.0, 3.06], "volume_change_per_unit_strain": 0.73, "defect": {"change_in_formation_energy_meV": [-55, 0, 43], "mean_distance_from_an_empty_site_of_Ti_to_its_neighbours_Å": [2.6, 2.608, 2.617]}}}, "run_times": ["PBEsol relaxation, in the DFT code (95 atoms): 17 s on 32 vCPUs (AMD EPYC).", "PBEsol relaxation and search for lower states of the perfect supercell, in the DFT code (96 atoms): 91 s on 32 vCPUs (AMD EPYC).", "PBEsol relaxation and search for lower states, in the DFT code (95 atoms): 122 s on 32 vCPUs (AMD EPYC).", "PBEsol relaxations and searches for lower states under strain of the perfect supercell, in the DFT code, 3 runs (96 atoms): 197 to 378 s each on 32 vCPUs (AMD EPYC).", "PBEsol relaxations and searches for lower states under strain, in the DFT code, 3 runs (95 atoms): 226 to 479 s each on 32 vCPUs (AMD EPYC).", "r²SCAN relaxation and search for lower states of the perfect supercell, in the DFT code (96 atoms): 160 s on 32 vCPUs (AMD EPYC).", "r²SCAN relaxation and search for lower states, in the DFT code (95 atoms): 176 s on 32 vCPUs (AMD EPYC).", "RPBE relaxation and search for lower states of the perfect supercell, in the DFT code (96 atoms): 89 s on 32 vCPUs (AMD EPYC).", "RPBE relaxation and search for lower states, in the DFT code (95 atoms): 130 s on 32 vCPUs (AMD EPYC)."]}